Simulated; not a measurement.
{"formula": "RuIrO4", "space_group": "Cmmm", "property": "orbital make-up of the electronic states", "method": {"name": "r²SCAN, with Löwdin's projections of the states", "program": "our DFT code", "known_error": "In our tests on 61 crystals, our DFT code and VASP agreed within 0.05 eV on a centre and 1 point on a share nine times in ten, but another choice of orbitals often changes a share by 10 to 60% of itself, and typically moves a centre by 0.1 eV, or by 0.3 for an early metal's d and 0.7 for a metal's p."}, "notes": ["Our DFT code projects the states on free atoms' orbitals, made orthogonal by Löwdin's method, and our own script averages over energy, so counts and shares are approximate.", "A shell's centre is the mean energy of the middle 80% of its filled states, over all its element's atoms, and its marks are the means around their 10% and 90% points. Its count includes its share of the bonds, so a formally empty shell has one too.", "What a shell has below the lowest energy that is counted, as in the 2s bands of N, O and F, is left out, so its count can be short.", "Energies are from the Fermi level, and states are counted down to −12 eV. A shell may have gaps between its marks, so its centre is a mean and needn't be a level. Weight in a distant band can pull a mark far out, and the centre too.", "Densities of states are of both spins, and are converged to about 5%, except beside narrow peaks and in dips. Those at the Fermi level are averaged over about 0.1 eV, so beside a steep edge they take in its tail.", "The rest of the states lies in shells that aren't named, such as most elements' outer s, or in no orbital, as between the atoms. Most metals' empty p shells aren't projected on, so their neighbours' counts and shares take in part of that weight.", "These states are calculated without spin–orbit coupling, which would split Ir 5d.", "The remaining notes are on the crystal's structure and ground state.", "Without a U, r²SCAN can turn an insulating oxide or halide with moments into a metal.", "The magnetic orders were compared without spin–orbit coupling, which is strong on Ru, and can change which is lowest.", "r²SCAN can give a metal moments that are too large, or that the real one lacks, and can choose the wrong order."], "structure": {"cell": {"a": 6.344, "b": 6.348, "c": 3.137}, "sites": [["Ru", "2a", 0, 0, 0], ["Ir", "2c", 0.5, 0, 0.5], ["O", "4g", 0.307, 0, 0], ["O", "4j", 0, 0.1919, 0.5]], "relaxed_in": "r²SCAN", "starting_structure": "a calculated one from the Open Quantum Materials Database"}, "values": {"filled_shells": {"Ru 4d": {"electrons_per_atom": 6.0, "centre_eV": -3.2, "lower_mark_eV": -7.8, "upper_mark_eV": -0.6}, "Ir 5d": {"electrons_per_atom": 6.7, "centre_eV": -3.71, "lower_mark_eV": -8.0, "upper_mark_eV": -0.8}, "O 2p": {"electrons_per_atom": 4.8, "centre_eV": -5.31, "lower_mark_eV": -8.0, "upper_mark_eV": -2.0}}, "states_at_the_fermi_level_per_eV_per_atom": 0.35, "mean_states_per_eV_per_atom_in_ranges_from_the_fermi_level": {"−1.5 to 0 eV": 0.69, "−0.3 to 0 eV": 0.39, "0 to 0.3 eV": 0.36, "0 to 1.5 eV": 0.33}, "shares_at_the_fermi_level_percent": {"O 2p": 40, "Ir 5d": 34, "Ru 4d": 24, "the rest": 2}, "states_at_the_fermi_level_per_eV_per_atom_of_its_element": {"Ru 4d": 0.5, "Ir 5d": 0.7, "O 2p": 0.21}}, "ground_state": {"method": "r²SCAN", "program": "our DFT code", "energy_above_hull_meV_per_atom": 0, "magnetic_order": "antiferromagnetic"}, "notes_on_the_results": {"notes": ["Within 1.5 eV of the Fermi level the density of states, per eV and atom and averaged over about 0.1 eV, is highest (1.00) at −1.00 eV. It stays above half of that from −1.93 to −0.38 eV. Within 1.5 eV of the Fermi level it is lowest (0.037) at the upper end of that range.", "The remaining notes are on the crystal's structure and ground state.", "The crystal's relaxation began in space group P2/m with 6 atoms in the primitive cell, and ended within 0.03 Å of the higher symmetry of space group Cmmm."]}, "run_times": {"this_property": ["Our DFT code, r²SCAN single point with density of states (12 atoms, 392 k-points, 2,535-point k-mesh for the density of states, spin-polarised): 33 s on 16 vCPUs (AMD EPYC)."]}}